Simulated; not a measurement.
{"formula": "Ca5Ga2Sb", "space_group": "I4/mcm", "property": "orbital make-up of the electronic states", "method": {"name": "r²SCAN, with Löwdin's projections of the states", "program": "our DFT code", "known_error": "In our tests on 61 crystals, our DFT code and VASP agreed within 0.05 eV on a centre and 1 point on a share nine times in ten, but another choice of orbitals often changes a share by 10 to 60% of itself, and typically moves a centre by 0.1 eV, or by 0.3 for an early metal's d and 0.7 for a metal's p."}, "notes": ["Our DFT code projects the states on free atoms' orbitals, made orthogonal by Löwdin's method, and our own script averages over energy, so counts and shares are approximate.", "The values leave out spin–orbit coupling."], "caution": "The crystal's structure or ground state is in some doubt; see the notes after the results.", "structure": {"cell": {"a": 8.065, "c": 14.413}, "sites": [["Ca", "4c", 0, 0, 0], ["Ca", "16l", 0.1753, 0.6753, 0.1379], ["Ga", "8h", 0.3872, 0.8872, 0], ["Sb", "4a", 0, 0, 0.25]], "relaxed_in": "r²SCAN", "starting_structure": "a calculated one from the Alexandria database"}, "values": {"filled_shells": null, "shares_at_the_fermi_level_percent": null}, "ground_state": {"method": "r²SCAN", "program": "our DFT code", "energy_above_hull_meV_per_atom": 10, "magnetic_order": "ferromagnetic", "kind_of_order_is_decided_in_this_method": false}, "notes_on_the_results": {"notes": ["A run for this analysis departs from the ground state's: a moment differs by 0.49 μB. So one of the two isn't converged, or they are in different states. For that reason its figures, which follow, don't count as the crystal's values. Filled states per atom, of the shells that this analysis covers, with their centre, and in brackets their mean energies around the 10% and the 90% mark: Ga 4s, 1.5 electrons at −5.90 eV (−7.32 to −3.20); Ga 4p, 3.4 electrons at −1.29 eV (−3.87 to −0.27); Sb 5s, 1.8 electrons at −9.39 eV (−9.49 to −7.94); Sb 5p, 4.9 electrons at −2.59 eV (−3.32 to −1.23). Energies are from the Fermi level, and states are counted down to −17 eV. A shell may have gaps between its marks, and a little weight in a distant band can pull either one far out.", "A run for this analysis departs from the ground state's: a moment differs by 0.49 μB. So one of the two isn't converged, or they are in different states. For that reason its figures, which follow, don't count as the crystal's values. States at the Fermi level, per eV and per atom of each element: Ca 3d 0.314, Ga 4s 0.013, Ga 4p 0.481, Sb 5s 0.015 and Sb 5p 0.109. So the states there are 47% Ca 3d, 1% Ga 4s, 29% Ga 4p, 3% Sb 5p and 20% in other orbitals. The d shell of Ca is wide enough to take in part of its neighbours' states, so its share can be too high. All the states, of both spins, per eV and atom: 0.417 at the Fermi level. Below it they average 0.556 over 0.3 eV and 0.586 over 1.5 eV, and above it 0.613 and 0.607. Within 1.5 eV of the Fermi level, and averaged over about 0.1 eV, that density is highest (1.41) at the upper end of that range. It is lowest (0.21) at +0.80 eV.", "The remaining notes are on the crystal's structure and ground state.", "The magnetic order is undecided, since the lowest states are too close to rank with confidence. DFT often gives a metal weak moments that the real one lacks, so this one's may not be real."]}, "run_times": {"this_property": ["Our DFT code, r²SCAN single point with density of states, 4 runs (16 atoms, 10×10×10 k-mesh for the density of states, spin-polarised): from 1.9 min (5×5×5 k-mesh) to 2.9 min (8×8×8 k-mesh) on 16 vCPUs (AMD EPYC), summing to 9.5 min.", "Of these, the runs added for the analysis of the shells (methods run: r²SCAN) used 75 vCPU-minutes.", "Of these, the runs added for the analysis of the Fermi level (methods run: r²SCAN) used 77 vCPU-minutes.", "A calculation may also rest on runs that weren't added for it."]}}